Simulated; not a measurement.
{"formula": "La3InAl", "space_group": "Cmcm", "property": "plasma frequency and Fermi velocity", "method": {"name": "r²SCAN", "program": "The DFT code and BoltzTraP2 26.3.1", "known_error": "In our tests on 28 metals, its plasma frequencies missed the measured ones by 13% in the median and were mostly too high, most of all in the magnets Fe and FeSn, at 1.7 and 2.6 times the measured."}, "notes": ["BoltzTraP2 interpolated the bands from 14742 irreducible k-points. The sums over the Fermi surface are at 300 K, without spin–orbit coupling. The plasma frequency is Drude's, unscreened. All electrons are taken to have one mean free path λ, which isn't calculated. Correlations that make electrons heavier are left out.", "These are the figures of the magnetic order that is given, and can change much with that order.", "The remaining notes are on the crystal's structure and ground state.", "r²SCAN can give a metal moments that are too large, or that the real one lacks, and can choose the wrong order."], "values": {"plasma_frequency_eV": 2.38, "rms_fermi_velocity_1e5_m_per_s": 3.4, "resistivity_times_mean_free_path_1e-16_ohm_m2": 31.7, "lowest_plasma_frequency_eV": 1.45, "highest_plasma_frequency_eV": 2.86, "resistivity_times_mean_free_path_along_best_axis_1e-16_ohm_m2": 22.5, "resistivity_times_mean_free_path_along_worst_axis_1e-16_ohm_m2": 77.4}, "structure": {"cell": {"a": 5.634, "b": 19.764, "c": 5.646}, "sites": [["La", "4c", 0, 0.0617, 0.25], ["La", "4c", 0, 0.2495, 0.25], ["La", "4c", 0, 0.4357, 0.25], ["In", "4c", 0, 0.6538, 0.25], ["Al", "4c", 0, 0.8466, 0.25]], "relaxed_in": "r²SCAN", "starting_structure": "a calculated one from the Alexandria database"}, "ground_state": {"method": "r²SCAN", "program": "dft", "energy_above_hull_meV_per_atom": 92, "magnetic_order": "antiferromagnetic"}, "notes_on_the_results": {"notes": ["The plasma frequency is 2.86 eV along c, 2.60 along a and 1.45 along b, with a root mean square of 2.38. On their own k-mesh, these sums have 0.59 states per eV and atom at the Fermi level.", "The resistivity times λ is 22.5 × 10⁻¹⁶ Ω m² along c, 26.7 along a and 77.4 along b, with a harmonic mean of 31.7."]}, "run_times": {"this_property": ["r²SCAN single point with band energies, 46 runs (20 atoms, 192 k-points, spin-polarised): from 1.8 min (bands at 248 k-points) to 13 min (bands at 614 k-points) on 16 vCPUs, summing to 4.5 h.", "BoltzTraP2, band interpolation and Boltzmann transport, 5 runs (20 atoms, 24 bands): from 4 s (40 irreducible k-points) to 25 s (1,794 irreducible k-points) on 4 vCPUs (AMD EPYC), summing to 47 s.", "BoltzTraP2, band interpolation and Boltzmann transport, 2 runs (20 atoms, 24 bands): 2.3 min (5,112 irreducible k-points) and 15 min (14,742 irreducible k-points) on 32 vCPUs.", "Together these used 81 vCPU-hours."]}}